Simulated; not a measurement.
{"material": "amorphous SiO₂/largely crystalline HfO₂ with an oxide layer of 75% Ti and 25% Dy", "family": "dipole layers between amorphous silica and largely crystalline hafnia", "design": {"dopant": "Dy", "codopant": "Ti", "share": 75}, "added_cations_1e14_per_cm2": {"Dy": 1.81, "Ti": 5.44}, "method": "Learned potentials made this structure. NEP89 quenched the two films, and PET-MAD relaxed them, and then, with every mass set to 25 u, melted the middle of the stack at 5000 K, held it at 3200 K for 4.5 ps, cooled it to 1400 K in 9 ps and then to 100 K, and relaxed it. r²SCAN in our DFT code at 500 eV (PAW, Γ point, dipole correction) then relaxed it for up to 12 steps, towards 0.12 eV/Å. Atoms tagged 0 stayed where the potentials put them, and those tagged 2 moved as one body. The undoped stacks' and crystalline oxides' values were calculated beforehand in our DFT code, with the same PAW files. A threshold shift is the vacuum step of a blank, which is the same stack with a layer of HfO₂, less this stack's. The learned potential is poor for open 4f shells, so it melted Y in place of Dy, and only the DFT relaxation tells the two apart. There Dy is trivalent, with its 4f electrons held in the core, so their levels are left out of the gap.", "check_against_measurements": "This method missed its check: for six elements, differences between mean shifts were 0.32 V off, where 0.25 was allowed and predicting no change gives 0.44. That supports a large change's direction, and not its size. The other quantities are unchecked. Measured with Dy alone, in other stacks: about −0.25 V from a 1 nm cap, of which an unknown share reached the interface (Van Elshocht et al., Journal of Vacuum Science and Technology B 27, 209, 2009). Measured with Ti alone, in other stacks: about +0.25 V for 1 nm of its oxide (Maeng et al., Applied Physics Letters 96, 082905, 2010).", "limits": "There is no silicon channel, gate metal or fixed charge, and the layer was put at the interface by hand. The potentials have no explicit long-range electrostatics. PET-MAD's energies favour large dipoles more than r²SCAN's do, so it probably exaggerates differences between layers. The slab's free faces can set its gap. The melt's height is fixed by an assumed volume for each oxide, which the added thickness mostly repeats.", "note": "This is one small glass. Its step scatters from glass to glass by 0.6 to 1.2 V, depending on the layer, so only the mean of many is a prediction. A state's shares are as our DFT code divides it among the atoms, and another division would give other shares.", "caution": "Some of these results are doubtful; see the notes after them.", "zero_of_the_shifts": "The blank only adds HfO₂ to HfO₂, which should shift nothing, yet its vacuum step lies 0.26 ± 0.05 V from that of the stack with no layer, for an unknown cause. So the zero of these shifts is unsure by about that much, and those from the blank were mostly more negative than the measured ones. This layer's mean shift is negative from the blank and positive from the stack with no layer, so the calculation doesn't show which way it moves a threshold.", "threshold_shift_of_all_cells_V": {"mean": -0.011, "standard_error": 0.064, "cells": 127, "mean_from_the_stack_with_no_layer": 0.257}, "r2SCAN": {"vacuum_step_hafnia_less_silica_eV": -1.83, "slab_gap_eV": 3.033, "highest_filled_state_shares": {"O": 0.95, "Si": 0.04, "Hf": 0.0, "Ti": 0.0, "Dy": 0.01}, "lowest_empty_state_shares": {"O": 0.2, "Si": 0.01, "Hf": 0.03, "Ti": 0.75, "Dy": 0.01}, "threshold_shift_V": 0.31, "largest_force_left_eV_per_angstrom": 0.079, "dopants": {"Dy": {"effective_coordination_number": 4.4, "oxygen_bond_angstrom": 2.168, "share_of_its_oxygens_on_Si": 0.56, "share_of_its_oxygens_on_Hf": 0.44}, "Ti": {"effective_coordination_number": 4.62, "oxygen_bond_angstrom": 1.884, "share_of_its_oxygens_on_Si": 0.29, "share_of_its_oxygens_on_Hf": 0.71}}, "Si_O_Si_bridges": 41, "oxygens_on_one_Si": 14, "O_O_bonds": 0}, "structure_from_the_learned_potentials": {"cell_angstrom": [10.5, 10.5, 29.0], "elements": "O Si O Si O O O Si O O Si Si O O Si Si O Si O Si O O O O O O Si O O Si Si O Si O O O O O O O O O Si O Si Si Si Si O O O O O O O O Si Si O O O O Si Si O O Si O O O O Si O O Hf O Hf O O O O O O O Hf Hf O Hf O O O O O O O O O O O Hf O Hf O O O Hf Hf O Hf O Hf O O O O Hf O O O O O Hf Hf Hf O Hf O Hf O O O O O Hf Hf O Hf Hf Hf O Hf O Hf O O O O Ti O O O O O Ti O O O O Ti O O Dy Ti O Ti Dy Ti", "tags": "10011010111001110001011000111001110010000001100101111000100010110011111012112111111111122212211122222221211122212221212122211111222121122221112211111111111111111111111", "positions_angstrom": [[1.408, 3.706, 17.251], [8.084, 5.656, 6.55], [2.458, 1.23, 7.747], [0.898, 2.492, 13.303], [4.248, 6.39, 9.906], [4.621, 7.228, 5.456], [2.928, 2.887, 9.69], [8.967, 0.831, 7.135], [5.961, 6.086, 11.969], [2.315, 7.613, 14.911], [2.119, 3.659, 15.802], [7.81, 8.662, 6.752], [7.625, 8.585, 8.385], [8.332, 6.256, 10.619], [4.525, 5.622, 11.306], [6.748, 9.334, 9.508], [8.011, 5.58, 8.179], [2.859, 3.557, 5.718], [8.404, 7.239, 6.224], [7.178, 7.008, 11.46], [5.014, 1.647, 7.193], [9.931, 10.012, 10.982], [10.019, 1.818, 13.741], [6.356, 9.006, 6.12], [0.539, 3.223, 7.915], [4.599, 8.04, 7.919], [4.389, 2.694, 10.412], [0.754, 1.507, 10.035], [3.412, 5.781, 12.409], [5.016, 5.669, 5.87], [3.93, 6.607, 8.345], [6.471, 8.235, 10.664], [1.251, 7.378, 9.25], [4.852, 4.113, 10.931], [9.648, 1.973, 6.186], [4.716, 5.544, 7.448], [7.377, 9.926, 15.599], [10.43, 6.488, 8.903], [6.643, 5.344, 5.786], [5.637, 10.237, 8.709], [2.336, 6.854, 8.103], [2.965, 3.714, 7.329], [6.07, 1.26, 8.34], [8.938, 1.977, 11.172], [2.255, 6.526, 16.045], [10.417, 3.417, 6.396], [4.815, 8.59, 6.39], [8.866, 6.496, 13.795], [9.85, 0.458, 8.429], [7.515, 0.028, 10.272], [7.896, 7.45, 12.867], [0.944, 3.58, 14.614], [1.621, 7.282, 10.783], [3.967, 4.629, 5.123], [7.546, 1.38, 7.693], [0.984, 8.976, 8.995], [8.597, 0.409, 11.394], [3.644, 0.997, 6.605], [3.87, 9.921, 6.174], [9.304, 4.615, 6.166], [4.354, 1.716, 11.738], [1.226, 3.705, 5.414], [9.153, 5.58, 9.384], [10.264, 2.748, 10.653], [8.76, 9.914, 6.347], [3.258, 1.998, 5.358], [0.264, 10.38, 9.595], [7.889, 0.167, 12.84], [5.682, 2.23, 9.552], [9.689, 4.096, 9.899], [5.304, 1.108, 14.623], [2.073, 2.758, 8.281], [10.308, 6.167, 13.279], [3.183, 9.099, 22.056], [5.056, 5.353, 17.296], [6.83, 5.034, 18.516], [1.431, 7.985, 22.341], [1.402, 7.934, 20.289], [0.897, 10.49, 19.642], [1.633, 2.468, 20.204], [8.862, 7.367, 15.195], [9.526, 1.737, 17.857], [4.906, 2.699, 20.296], [3.145, 6.644, 17.429], [2.898, 0.403, 19.887], [3.134, 7.034, 19.566], [4.983, 0.019, 19.902], [10.181, 0.072, 23.444], [8.43, 4.17, 23.87], [4.929, 4.169, 23.877], [7.959, 7.179, 17.571], [8.433, 1.364, 23.819], [1.433, 9.424, 23.868], [5.055, 7.828, 20.203], [6.757, 1.771, 18.022], [8.303, 1.623, 15.738], [10.18, 9.1, 22.054], [8.43, 9.422, 23.87], [4.93, 6.612, 23.82], [3.182, 5.319, 23.446], [10.178, 1.322, 21.859], [3.183, 0.069, 23.446], [1.428, 6.614, 23.813], [8.232, 2.484, 20.167], [1.427, 1.365, 23.816], [10.209, 1.719, 19.723], [8.11, 3.465, 18.135], [8.829, 0.041, 19.711], [6.681, 0.07, 23.446], [3.183, 3.85, 22.055], [8.429, 2.734, 22.344], [6.91, 9.7, 18.441], [6.677, 3.851, 22.056], [3.183, 1.323, 21.864], [4.931, 9.42, 23.873], [9.063, 3.284, 14.808], [6.676, 6.573, 21.864], [3.184, 9.07, 18.882], [6.678, 9.101, 22.054], [5.552, 7.472, 17.789], [10.18, 6.572, 21.86], [8.43, 7.985, 22.344], [6.679, 5.319, 23.448], [10.157, 8.758, 19.621], [1.913, 5.24, 19.483], [8.346, 0.182, 17.286], [5.987, 3.593, 16.161], [4.699, 1.847, 16.798], [1.434, 4.172, 23.87], [3.182, 6.573, 21.862], [4.934, 1.363, 23.822], [4.78, 10.307, 16.953], [8.432, 6.611, 23.814], [3.359, 3.584, 19.487], [6.764, 6.876, 19.502], [10.182, 3.848, 22.055], [4.931, 7.983, 22.345], [1.432, 2.734, 22.342], [10.182, 5.32, 23.443], [8.36, 7.875, 20.221], [6.851, 0.83, 19.87], [9.024, 4.218, 16.569], [4.93, 2.732, 22.346], [6.679, 1.325, 21.862], [10.275, 6.84, 18.64], [4.704, 3.687, 13.673], [9.807, 9.173, 17.513], [5.006, 9.29, 18.4], [5.712, 5.995, 15.394], [0.646, 3.314, 11.918], [2.233, 1.631, 13.282], [4.073, 3.683, 17.631], [9.865, 3.996, 19.112], [0.56, 5.065, 18.29], [7.276, 2.796, 13.895], [3.332, 1.569, 18.392], [2.881, 5.074, 15.513], [8.07, 5.078, 14.103], [7.19, 0.905, 14.356], [0.691, 6.202, 16.496], [3.165, 2.419, 15.557], [1.75, 6.923, 12.839], [4.042, 2.011, 13.497], [4.46, 5.445, 19.385], [6.163, 4.343, 14.484], [6.729, 7.87, 15.862], [9.636, 7.38, 16.962]]}, "structure_after_r2SCAN": {"cell_angstrom": [10.5, 10.5, 29.0], "elements": "O Si O Si O O O Si O O Si Si O O Si Si O Si O Si O O O O O O Si O O Si Si O Si O O O O O O O O O Si O Si Si Si Si O O O O O O O O Si Si O O O O Si Si O O Si O O O O Si O O Hf O Hf O O O O O O O Hf Hf O Hf O O O O O O O O O O O Hf O Hf O O O Hf Hf O Hf O Hf O O O O Hf O O O O O Hf Hf Hf O Hf O Hf O O O O O Hf Hf O Hf Hf Hf O Hf O Hf O O O O Ti O O O O O Ti O O O O Ti O O Dy Ti O Ti Dy Ti", "tags": "10011010111001110001011000111001110010000001100101111000100010110011111012112111111111122212211122222221211122212221212122211111222121122221112211111111111111111111111", "positions_angstrom": [[1.469, 3.69, 17.218], [8.084, 5.656, 6.55], [2.458, 1.23, 7.747], [0.94, 2.493, 13.271], [4.26, 6.388, 9.901], [4.621, 7.228, 5.456], [2.936, 2.883, 9.687], [8.967, 0.831, 7.135], [5.963, 6.084, 11.955], [2.367, 7.61, 14.884], [2.171, 3.644, 15.764], [7.81, 8.662, 6.752], [7.625, 8.585, 8.385], [8.33, 6.256, 10.61], [4.525, 5.619, 11.3], [6.751, 9.338, 9.504], [8.011, 5.58, 8.179], [2.859, 3.557, 5.718], [8.404, 7.239, 6.224], [7.176, 7.009, 11.443], [5.014, 1.647, 7.193], [9.948, 10.016, 10.969], [10.065, 1.813, 13.715], [6.356, 9.006, 6.12], [0.539, 3.223, 7.915], [4.599, 8.04, 7.919], [4.402, 2.695, 10.394], [0.769, 1.506, 10.019], [3.413, 5.781, 12.406], [5.016, 5.669, 5.87], [3.93, 6.607, 8.345], [6.47, 8.245, 10.665], [1.25, 7.38, 9.236], [4.85, 4.11, 10.928], [9.648, 1.973, 6.186], [4.716, 5.544, 7.448], [7.431, 9.916, 15.548], [10.43, 6.488, 8.903], [6.643, 5.344, 5.786], [5.637, 10.237, 8.709], [2.336, 6.854, 8.103], [2.965, 3.714, 7.329], [6.07, 1.26, 8.34], [8.954, 1.979, 11.148], [2.306, 6.509, 16.005], [10.417, 3.417, 6.396], [4.815, 8.59, 6.39], [8.9, 6.483, 13.743], [9.85, 0.458, 8.429], [7.529, 0.034, 10.255], [7.904, 7.439, 12.851], [1.001, 3.576, 14.578], [1.65, 7.291, 10.759], [3.967, 4.629, 5.123], [7.546, 1.38, 7.693], [0.984, 8.976, 8.995], [8.617, 0.413, 11.368], [3.644, 0.997, 6.605], [3.87, 9.921, 6.174], [9.304, 4.615, 6.166], [4.39, 1.698, 11.707], [1.226, 3.705, 5.414], [9.154, 5.582, 9.378], [10.278, 2.754, 10.634], [8.76, 9.914, 6.347], [3.258, 1.998, 5.358], [0.277, 10.382, 9.582], [7.924, 0.157, 12.815], [5.7, 2.24, 9.544], [9.697, 4.105, 9.893], [5.336, 1.1, 14.6], [2.073, 2.758, 8.281], [10.342, 6.162, 13.217], [3.202, 9.064, 21.99], [5.096, 5.332, 17.229], [6.874, 5.027, 18.448], [1.45, 7.95, 22.276], [1.426, 7.921, 20.227], [0.92, 10.475, 19.571], [1.66, 2.451, 20.142], [8.912, 7.344, 15.148], [9.562, 1.717, 17.8], [4.916, 2.659, 20.228], [3.193, 6.629, 17.384], [2.929, 0.381, 19.809], [3.156, 7.016, 19.511], [5.002, -0.017, 19.838], [10.2, 0.037, 23.379], [8.449, 4.134, 23.805], [4.948, 4.134, 23.812], [8.009, 7.177, 17.516], [8.452, 1.328, 23.754], [1.452, 9.388, 23.803], [5.083, 7.802, 20.134], [6.792, 1.742, 17.959], [8.315, 1.636, 15.701], [10.199, 9.064, 21.99], [8.449, 9.386, 23.805], [4.949, 6.577, 23.755], [3.201, 5.284, 23.381], [10.197, 1.287, 21.794], [3.202, 0.033, 23.382], [1.447, 6.578, 23.748], [8.248, 2.464, 20.104], [1.446, 1.33, 23.751], [10.24, 1.701, 19.659], [8.148, 3.447, 18.077], [8.846, 0.033, 19.643], [6.7, 0.035, 23.381], [3.202, 3.814, 21.99], [8.448, 2.699, 22.279], [6.932, 9.663, 18.392], [6.696, 3.815, 21.991], [3.202, 1.287, 21.799], [4.95, 9.385, 23.808], [9.095, 3.275, 14.766], [6.694, 6.538, 21.799], [3.209, 9.047, 18.813], [6.697, 9.066, 21.989], [5.599, 7.445, 17.712], [10.2, 6.536, 21.795], [8.448, 7.95, 22.279], [6.698, 5.283, 23.383], [10.18, 8.75, 19.565], [1.932, 5.228, 19.432], [8.368, 0.175, 17.235], [6.036, 3.586, 16.093], [4.741, 1.822, 16.744], [1.453, 4.136, 23.805], [3.201, 6.538, 21.797], [4.953, 1.328, 23.757], [4.822, 10.284, 16.893], [8.451, 6.575, 23.749], [3.382, 3.57, 19.415], [6.794, 6.86, 19.434], [10.201, 3.812, 21.99], [4.95, 7.947, 22.28], [1.452, 2.698, 22.277], [10.201, 5.284, 23.378], [8.385, 7.857, 20.163], [6.863, 0.803, 19.809], [9.072, 4.211, 16.525], [4.949, 2.697, 22.282], [6.698, 1.289, 21.797], [10.316, 6.831, 18.587], [4.714, 3.671, 13.634], [9.828, 9.167, 17.464], [5.032, 9.257, 18.326], [5.772, 5.979, 15.338], [0.668, 3.315, 11.893], [2.268, 1.623, 13.238], [4.151, 3.651, 17.586], [9.891, 3.976, 19.06], [0.585, 5.05, 18.237], [7.309, 2.785, 13.847], [3.35, 1.542, 18.318], [2.944, 5.057, 15.49], [8.118, 5.061, 14.052], [7.213, 0.895, 14.318], [0.743, 6.186, 16.451], [3.205, 2.404, 15.519], [1.773, 6.963, 12.815], [4.078, 1.989, 13.458], [4.482, 5.423, 19.324], [6.195, 4.329, 14.415], [6.787, 7.848, 15.81], [9.686, 7.378, 16.908]]}, "notes_on_the_results": {"known_limit": "Where our DFT code holds a lanthanide's 4f shell in the core, it uses pslibrary's PAW files with an added f projector. That projector was set by agreement with VASP, so a repeat in VASP isn't wholly independent. "}, "run_times": ["melt and quench of 2 cells with the learned potential PET-MAD, 64 runs (167 atoms): 2,048 to 5,146 s each on 4 vCPUs (AMD EPYC, Intel Xeon).", "r²SCAN relaxation in our DFT code, 127 runs (167 atoms): 100 to 1,174 s each on 16 vCPUs (AMD EPYC, Intel Xeon).", "HSE06 single point in our DFT code, 4 runs (167 atoms): 507 to 1,115 s each on 16 vCPUs (AMD EPYC, Intel Xeon)."]}